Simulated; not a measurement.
{"formula": "Sr7W4O19", "space_group": "C2/m", "property": "band gap", "method": {"name": "HSE06, without phonons or spin–orbit coupling, but for the values that name the coupling", "program": "dft"}, "notes": ["The change that spin–orbit coupling makes to the gap is from HSE06 made self-consistent with it.", "Coordinates of k are in the reciprocal axes of the conventional cell."], "structure": {"cell": {"a": 13.728, "b": 5.597, "c": 10.442, "beta": 98.17}, "sites": [["Sr", "2a", 0, 0, 0], ["Sr", "4i", 0.0829, 0, 0.6615], ["Sr", "4i", 0.2924, 0, 0.9125], ["Sr", "4i", 0.3604, 0, 0.5474], ["W", "4i", 0.1748, 0, 0.2825], ["W", "4i", 0.4638, 0, 0.1808], ["O", "2b", 0, 0.5, 0], ["O", "4i", 0.1007, 0, 0.4277], ["O", "4i", 0.1949, 0, 0.1118], ["O", "4i", 0.4535, 0, 0.3559], ["O", "8j", 0.0713, 0.2598, 0.2149], ["O", "8j", 0.1219, 0.2549, 0.8706], ["O", "8j", 0.2426, 0.2582, 0.6539]], "relaxed_in": "r²SCAN", "starting_structure": "a calculated one from the Materials Project"}, "values": {"band_gap_eV": 4.22, "gap_type": "indirect, but nearly direct", "valence_top_at": "zone-boundary point k = (0, 0, 0.5)", "conduction_bottom_at": "zone-boundary point k = (1, 0, 0)", "least_direct_gap_eV": 4.24, "least_direct_gap_at": "zone-boundary point k = (0, 0, 0.5)", "band_gap_with_spin_orbit_eV": 4.19, "least_direct_gap_with_spin_orbit_eV": 4.2}, "ground_state": {"method": "r²SCAN", "program": "dft", "energy_above_hull_meV_per_atom": 4, "band_gap_eV": 3.21, "band_gap_with_spin_orbit_eV": 3.17, "magnetic_order": "none"}, "notes_on_the_results": {"on_the_method": {"known_error": "In our tests on 35 oxides of early transition metals to which it gave over 4 eV, HSE06's gap was always wider than the measured one, mostly an edge of absorption, by 1.0 eV on average."}}, "run_times": {"this_property": ["HSE06 single point with band energies, 2 runs (30 atoms): 29 s (12 k-points, bands at 1 k-point) and 45 s (15 k-points, bands at 6 k-points) on 16 vCPUs (AMD EPYC).", "HSE06+SOC single point with band energies (30 atoms, 12 k-points, bands at 1 k-point): 2.5 min on 32 vCPUs (AMD EPYC).", "Together these used 98 vCPU-minutes."]}}